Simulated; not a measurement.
{"formula": "K2CdSi", "space_group": "Cmcm", "property": "relaxed structure and formation energy", "method": {"name": "r²SCAN", "program": "dft", "known_error": "On alloys and other crystals with few anions or none in our tests, it missed measured formation enthalpies by 0.05 eV per atom and volumes by 1.5% on average. Its competing phases and elements may have used any of our builds. Put on one zero, their energies agreed within 0.13 meV per atom in nine of ten, but about one magnetic run in fifty ended in another state."}, "notes": ["A learned potential took the relaxation's first steps, and DFT finished it. No distortion of lower symmetry was looked for, except any that an order of spins or orbitals brings, so the crystal may be unstable against one.", "The hull is built from a list of measured and predicted phases of these elements, in the same method. Most of those were relaxed by a learned potential and then loosely by DFT, which in a few left the potential's cell as it was.", "The formation energy is relative to bcc K, hcp Cd and diamond Si.", "Our list of phases has no other structure of this formula, so none was compared."], "caution": "Some of these results are doubtful; see the notes after them.", "values": {"formation_energy_eV_per_atom": -0.087, "energy_above_hull_meV_per_atom": 23, "cohesive_energy_eV_per_atom": 1.95, "band_gap_eV": 0.25, "gap_is_direct": false, "least_direct_gap_eV": 0.52, "density_g_per_cm3": 2.74, "volume_Å3_per_atom": 33.18, "magnetic_order": "none", "dimensions_of_bonding": 3, "is_polar": false, "nearest_neighbours_Å": {"Cd–Si": 2.55, "K–K": 3.56}, "neighbours": {"K": "7 K at 3.56 to 4.38 Å, 4 Si (1 at 3.57, 1 at 3.62 and 2 at 3.71 Å) and 4 Cd (2 at 3.77 and 2 at 3.96 Å)", "Cd": "2 Si at 2.55 Å (180° apart), 2 Cd at 3.13 Å and 8 K (4 at 3.77 and 4 at 3.96 Å)", "Si": "2 Cd at 2.55 Å (76° apart) and 8 K (2 at 3.57, 2 at 3.62 and 4 at 3.71 Å)"}, "lowest_mixture_of_other_formulas": [{"formula": "KSi", "space_group": "P-43n", "share_of_atoms": 0.5, "formation_energy_eV_per_atom": -0.142, "structure_is_from": "the Materials Project"}, {"formula": "K2Cd3", "space_group": "Immm", "share_of_atoms": 0.417, "formation_energy_eV_per_atom": -0.094, "structure_is_from": "Alexandria"}, {"formula": "K", "share_of_atoms": 0.083}], "energy_above_that_mixture_meV_per_atom": 23}, "structure": {"cell": {"a": 10.481, "b": 8.093, "c": 6.258}, "sites": [["K", "8g", 0.17, 0.3615, 0.25], ["Cd", "4a", 0, 0, 0], ["Si", "4c", 0, 0.7512, 0.25]], "relaxed_in": "r²SCAN", "before_relaxation": {"source": "a calculated one from the Alexandria database", "space_group": "Cmcm", "cell": {"a": 10.522, "b": 8.104, "c": 6.34}, "sites": [["K", "8g", 0.1718, 0.3618, 0.25], ["Cd", "4a", 0, 0, 0], ["Si", "4c", 0, 0.7486, 0.25]]}}, "notes_on_the_results": {"notes": ["With a gap as narrow as this crystal's, r²SCAN can put the wrong valley lowest, as it does in Ge.", "The relaxed crystal is itself among the listed phases, one built by analogy with a form of K₂CdSn.", "No moments survive from a start with parallel spins.", "The band gap is indirect, from the zone-boundary point k = (1, 0, 0) to Γ. The least direct gap lies at Γ. Here k is in the reciprocal axes of the conventional cell.", "In r²SCAN, a gap as narrow as this crystal's is often half the real one, or less."]}, "run_times": {"relaxation_and_ground_state": ["The learned potential PET-MAD, first guess at the structure, which DFT may not use (8 atoms): 14 s on 4 vCPUs (AMD EPYC).", "r²SCAN single point, 5 runs (8 atoms): from 5 s (48 k-points, light settings) to 18 s (144 k-points) on 4 vCPUs, summing to 54 s.", "r²SCAN relaxation (8 atoms, 72 k-points, 4 steps): 15 s on 4 vCPUs (Intel Xeon).", "r²SCAN single point with band energies (8 atoms, 105 k-points, bands at 100 k-points): 11 s on 16 vCPUs (Intel Xeon).", "r²SCAN single point with band energies (8 atoms, 105 k-points, bands at 14 k-points): 17 s on 4 vCPUs (Intel Xeon).", "Together these used 9.6 vCPU-minutes."]}}